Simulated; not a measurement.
{"formula": "In8Bi3", "space_group": "C2/m", "property": "Bader charges", "method": {"name": "r²SCAN+rVV10, with Bader's analysis of the density", "program": "our DFT code", "known_error": "In our tests on over 100 crystals, our DFT code's and VASP's mean charges of an element differed by 0.01 e in the median, and by about 0.3 e at most, in perchlorates, where our DFT code's match a calculation with all the electrons."}, "notes": ["A Bader charge is not an oxidation state: in a salt it's usually smaller, and in an alloy it also counts how the atoms share the space.", "Our own script averages the atoms' charges, and gives any maximum of the density on a bond between two like atoms of a non-metal or metalloid to those atoms.", "Electrons between the atoms, as in an electride, count as an atom's unless the density has a maximum there.", "The values leave out spin–orbit coupling."], "structure": {"cell": {"a": 10.118, "b": 5.051, "c": 12.964, "beta": 112.43}, "sites": [["In", "4i", 0.1829, 0, 0.2747], ["In", "4i", 0.2743, 0, 0.9165], ["In", "4i", 0.3613, 0, 0.5448], ["In", "4i", 0.4588, 0, 0.1849], ["Bi", "2a", 0, 0, 0], ["Bi", "4i", 0.0953, 0, 0.6504]], "relaxed_in": "r²SCAN+rVV10", "starting_structure": "a calculated one from the Alexandria database"}, "values": {"mean_charges_e": {"In": 0.1, "Bi": -0.26}, "mean_basin_volumes_Å3": {"In": 26.2, "Bi": 32.2}}, "ground_state": {"method": "r²SCAN+rVV10", "program": "our DFT code", "energy_above_hull_meV_per_atom": 60, "magnetic_order": "none"}, "run_times": {"this_property": ["Our DFT code, r²SCAN+rVV10 single point with Bader charges (11 atoms, 288 k-points): 17 s on 16 vCPUs (AMD EPYC)."]}}